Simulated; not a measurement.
{"formula": "K4CuGe2O7", "space_group": "P-1", "property": "magnetic ground state among collinear orders", "method": {"name": "r²SCAN", "program": "dft", "known_error": "On insulators without a U in our tests, it told rightly whether a magnet has a net moment or is an antiferromagnet in 124 of 135, missed measured ordered moments by 0.4 μB on average, and gave an order to 9 of 22 that really have none. Its competing phases and elements may have used any of our builds. Put on one zero, their energies agreed within 0.13 meV per atom in nine of ten, but about one magnetic run in fifty ended in another state."}, "notes": ["The moments are spins alone, and a site's is that within a sphere whose radius is about 0.4 of its atom's shortest bond.", "A label such as O2 counts that element's sites, in the structure's order."], "caution": "Some of these results are doubtful; see the notes after them.", "values": {"magnetic_order": "antiferromagnetic", "kind_of_order_is_decided_in_this_method": true, "net_moment_μB_per_formula_unit": 0.0, "site_moments_μB": {"Cu": [0.63, -0.63], "O2": [0.09, -0.09], "O4": [0.08, -0.08]}, "list_of_orders": [{"order": "the ground state's order (spins opposed in none of the Cu–Cu pairs at 6.12 Å, none at 6.95 Å and all at 6.98 Å)", "energy_meV_per_magnetic_atom": -1.3}, {"order": "spins opposed in none of the Cu–Cu pairs at 6.12 Å, all at 6.95 Å and none at 6.98 Å", "energy_meV_per_magnetic_atom": -1.3}, {"order": "spins opposed in all of the Cu–Cu pairs at 6.12 Å, all at 6.95 Å and none at 6.98 Å", "energy_meV_per_magnetic_atom": -1.3}, {"order": "spins opposed in all of the Cu–Cu pairs at 6.12 Å, none at 6.95 Å and all at 6.98 Å", "energy_meV_per_magnetic_atom": -1.3}, {"order": "parallel spins", "energy_meV_per_magnetic_atom": 0}]}, "structure": {"cell": {"a": 6.122, "b": 6.951, "c": 6.982, "alpha": 114.36, "beta": 98.27, "gamma": 105.91}, "sites": [["K", "2i", 0.193, 0.4262, 0.7809], ["K", "2i", 0.4415, 0.95, 0.7226], ["Cu", "1a", 0, 0, 0], ["Ge", "2i", 0.2669, 0.431, 0.2697], ["O", "1h", 0.5, 0.5, 0.5], ["O", "2i", 0.0051, 0.7461, 0.7349], ["O", "2i", 0.2776, 0.6766, 0.2625], ["O", "2i", 0.3065, 0.2209, 0.0392]], "relaxed_in": "r²SCAN", "starting_structure": "a calculated one from the Open Quantum Materials Database"}, "ground_state": {"method": "r²SCAN", "program": "dft", "energy_above_hull_meV_per_atom": 38}, "notes_on_the_results": {"notes": ["By their coarse meshes of k-points, the list's energies can be several meV off.", "Spins are parallel out to 6.95 Å, and opposed in all of the Cu–Cu pairs at 6.98 Å and in all at 7.55 Å. The spins form alternating (001) layers, 6.1 Å apart. With its spins parallel, the net moment is 1.00 μB per formula unit, which counts the spin outside the spheres too.", "This is the lowest state found from nine collinear starts. The list's distances and energies, per Cu, are from rougher runs with fewer k-points, on the structure relaxed from parallel spins. With the full k-points, and relaxed only where that promised a gain, this state lies 1.3 meV per Cu below parallel spins. Relaxing this order promised next to no gain, so its structure is the one to which the parallel start relaxed. The list leaves out further states, from −0.1 up.", "Without a U, the gap in r²SCAN of a compound with moments on an open d shell can be several times too narrow."]}}